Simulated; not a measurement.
{"formula": "Ba2LaPaS6", "space_group": "P2_1/c", "property": "refractive index and optical absorption", "method": {"name": "r²SCAN+rVV10 by independent particles, moved to HSE06's gap, without excitons, local fields, phonons or spin–orbit coupling", "program": "dft", "known_error": "In our tests on 54 crystals with direct gaps over 1.2 eV, it missed the refractive index measured below the gap by 3% on average, while Abbe numbers were about a quarter too high, and absorption near the edge was often only half the measured."}, "notes": ["The onsets share the error of HSE06's gap. In our three tests on gaps that end in an empty f level, HSE06 without spin–orbit coupling lay 0 to 1.1 eV above the measured optical gap.", "Coordinates of k are in the reciprocal axes of the conventional cell.", "The remaining notes are on the crystal's structure and ground state.", "Few compounds of Pa have been made, so a missing competing phase is likelier than usual.", "The gap in r²SCAN+rVV10 is typically 20 to 30% too narrow, by our tests.", "With spin–orbit coupling a gap in r²SCAN+rVV10 is usually too narrow, so it needn't be nearer the real one than the gap without."], "caution": "Some of these results are doubtful; see the notes after them.", "values": {"refractive_index_at_long_wavelengths": 2.33, "electronic_permittivity": 5.44, "refractive_index_at_589_nm": 2.47, "refractive_index_at_589_nm_by_polarisation": {"at 45° from a": 2.46, "at 10° from c": 2.47, "along b": 2.49}, "birefringence_at_long_wavelengths": 0.018, "birefringence_at_589_nm": 0.023, "abbe_number": 12, "onset_of_direct_absorption_at_1_per_μm_eV": 3.35, "onset_above_band_gap_eV": 0.12, "onset_of_direct_absorption_at_10_per_μm_eV": 3.49, "direct_absorption_at_589_nm_per_μm": 0, "efficiency_of_an_ideal_solar_cell_0.5_μm_thick_by_direct_absorption_percent": 2.1}, "structure": {"cell": {"a": 7.258, "b": 7.633, "c": 12.734, "beta": 124.66}, "sites": [["Ba", "4e", 0.2701, 0.0684, 0.7497], ["La", "2a", 0, 0, 0], ["Pa", "2d", 0.5, 0, 0.5], ["S", "4e", 0.159, 0.0305, 0.2602], ["S", "4e", 0.2567, 0.6888, 0.0508], ["S", "4e", 0.3698, 0.2095, 0.0547]], "relaxed_in": "r²SCAN+rVV10", "starting_structure": "a calculated one from the Alexandria database"}, "ground_state": {"method": "r²SCAN+rVV10", "program": "dft", "energy_above_hull_meV_per_atom": 0, "magnetic_order": "none"}, "notes_on_the_results": {"notes": ["Every transition is moved up by 0.92 eV, which makes the least direct gap 3.24 eV, as in HSE06. That is also its band gap, to within 0.02 eV.", "The transition across r²SCAN+rVV10's least direct gap, at a point near k = (0, 0.32, 0.22), is forbidden or nearly so: its Kane energy 2|p|²/m is under 0.01 eV. The first transition at that point whose mean Kane energy is 1 eV or more lies 1.94 eV higher.", "The polarisations' onsets lie close together: their spread, from where one reaches 1 per μm to where all do, is 0.05 eV.", "Up to 10 eV, the mean ε₂, smoothed by 0.1 eV, has peaks of 5.9 at 3.9 eV, 7.9 at 5.8 eV and 5.7 at 8.4 eV.", "If p, d or f levels of Pa form a band edge, spin–orbit coupling mixes them, which can brighten a weak or forbidden transition, though not one that parity forbids. r²SCAN+rVV10 misplaces the f levels of La and Pa, so the transitions from or to them are unreliable.", "Spin–orbit coupling, which is left out, narrows the least direct gap by 0.14 eV, and may move the onsets by as much."]}, "run_times": {"this_property": ["HSE06 single point with band energies (20 atoms, 24 k-points, bands at 7 k-points): 5.6 min on 32 vCPUs (Intel Xeon).", "r²SCAN+rVV10 single point with independent-particle optics (20 atoms, 36 k-points, 251 bands, k·p interpolation between the k-points): 45 s on 16 vCPUs (Intel Xeon).", "r²SCAN+rVV10 single point with independent-particle optics (20 atoms, 36 k-points, 1 k-point for the optics, 105 empty bands): 36 s on 16 vCPUs (Intel Xeon).", "Together these used 3.4 vCPU-hours."]}}